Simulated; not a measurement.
{"formula": "Mg6HfO8", "space_group": "Fm-3m", "property": "Seebeck coefficient against doping and temperature", "of": {"carriers": "electrons"}, "method": {"name": "Boltzmann equation at a constant relaxation time, on r²SCAN's bands with spin–orbit coupling", "program": "The DFT code and BoltzTraP2 26.3.1", "known_error": "In our only tests with gaps over 1 eV in r²SCAN, on three oxides and TiCoSb, whose gaps reach 2.2 eV, it fell short of all 14 measured coefficients, typically by a third."}, "notes": ["BoltzTraP2 interpolated the bands from 53 k-points that symmetry leaves distinct, and misses further points near the edges by about 1 meV.", "Each mass is that of one parabolic band with as many electrons and the same conductivity or Seebeck coefficient.", "While one sign of carrier conducts, the coefficient depends on how the relaxation time changes with energy, and not on its length. The second set of values has scattering in proportion to the density of states, which in doped crystals missed measurements by more, nearly always falling short, and sometimes had the wrong sign.", "The highest power factor is sought among the dopings of 10¹⁷ to 10²¹ per cm³ that give the coefficient the carriers' own sign, and leave the Fermi level within 0.5 eV of the gap.", "Doping only moves the Fermi level in the static crystal's bands, which is crude at 10²¹ per cm³. Phonon drag and polarons are left out, and whether the crystal can be so doped or so heated isn't calculated.", "The remaining notes are on the crystal's structure and ground state.", "The gap in r²SCAN is typically 20 to 30% too narrow, by our tests."], "caution": "Some of these results are doubtful; see the notes after them.", "structure": {"cell": {"a": 8.563}, "sites": [["Mg", "24d", 0, 0.25, 0.25], ["Hf", "4a", 0, 0, 0], ["O", "8c", 0.25, 0.25, 0.25], ["O", "24e", 0.2393, 0, 0]], "relaxed_in": "r²SCAN", "starting_structure": "a guess, made by putting other elements into a structure that a learned potential had relaxed, and scaling its cell"}, "values": {"net_doping_per_cm3": [1e+18, 1e+19, 1e+20, 1e+21], "seebeck_coefficient_microvolt_per_K": {"300 K": [-369, -182, -53, null], "600 K": [-459, -264, -100, null], "900 K": [-512, -316, -139, null]}, "seebeck_coefficient_with_scattering_by_density_of_states_microvolt_per_K": {"300 K": [-320, -141, -31, null], "600 K": [-410, -218, -66, null], "900 K": [-462, -267, -97, null]}, "conductivity_over_relaxation_time_1e18_per_ohm_m_s": {"300 K": [0.073, 0.73, 6.8, null], "600 K": [0.071, 0.71, 6.7, null], "900 K": [0.069, 0.69, 6.6, null]}, "fermi_level_above_the_conduction_band_bottom_eV": {"300 K": [-0.04, 0.03, 0.2, null], "600 K": [-0.15, -0.02, 0.19, null], "900 K": [-0.27, -0.08, 0.17, null]}, "conductivity_mass_in_electron_masses": {"300 K": [0.39, 0.39, 0.41, null], "600 K": [0.4, 0.4, 0.42, null], "900 K": [0.41, 0.41, 0.43, null]}, "seebeck_mass_in_electron_masses": {"300 K": [0.38, 0.38, 0.38, null], "600 K": [0.38, 0.38, 0.39, null], "900 K": [0.39, 0.39, 0.39, null]}, "highest_power_factor_over_relaxation_time_1e10_W_per_m_K2_s": {"300 K": 2.6, "600 K": 7.0, "900 K": 13}, "doping_at_that_power_factor_per_cm3": {"300 K": 2e+19, "600 K": 6e+19, "900 K": 1e+20}, "seebeck_coefficient_at_that_power_factor_microvolt_per_K": {"300 K": -131, "600 K": -135, "900 K": -132}, "gap_of_these_bands_eV": 5.25}, "ground_state": {"method": "r²SCAN", "program": "dft", "energy_above_hull_meV_per_atom": 120, "magnetic_order": "none"}, "notes_on_the_results": {"notes": ["The bands have a gap of 5.25 eV, against a gap of 5.29 eV without spin–orbit coupling.", "Within 0.3 eV of their bottom, the conduction bands have minima at Γ (one valley).", "A null Seebeck coefficient at one doping is where the Fermi level would lie over 0.5 eV beyond the gap, which wasn't calculated."]}, "run_times": {"this_property": ["r²SCAN+SOC single point with band energies, 3 runs (15 atoms, 4×4×4 k-mesh): from 4 s (bands at 10 k-points) to 27 s (bands at 51 k-points) on 16 vCPUs, summing to 43 s.", "BoltzTraP2, band interpolation and Boltzmann transport (15 atoms, 14 bands, 53 irreducible k-points): 5 s on 4 vCPUs (AMD EPYC).", "BoltzTraP2, band interpolation and search for valleys (15 atoms, 14 bands, 53 irreducible k-points): 2 s on 4 vCPUs (AMD EPYC).", "Together these used 12 vCPU-minutes."]}}